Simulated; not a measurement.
{"property": "how strain changes a hop's barrier", "host": "rock-salt MgO", "formula": "MgO", "defect": "an interstitial N", "symbol": "N_i", "method": "Plane-wave PAW DFT, in a supercell of 160 sites with one k-point away from Γ, Gaussian smearing of 0.01 eV and no symmetry, at 0 K and without vibrations, dispersion or spin–orbit coupling. The starts are the lowest form and the highest saddle of the lowest path for long-range travel that a search with elastic bands had found in r²SCAN, without strain and with an older build. r²SCAN relaxed the atoms to 0.005 eV/Å without strain, and to 0.01 at each strain of the series. The saddle, to twice those forces, came from a minimum-mode search that tested its curvature and order once but not its ends, and was mostly followed by relaxations across that mode and our own Newton steps along it. HSE06 and PBEsol each moved the atoms again, without strain. Each method has its own lattice and elastic constants, and its cutoff's middle is 570 eV in r²SCAN, 510 eV in HSE06 and 510 eV in PBEsol. Each relaxed cell was searched for lower electronic states. A strained one starts from the unstrained structure and magnetic order, so another form may come lower under strain. Dipoles come from the stress less the perfect supercell's, averaged over the defect's own symmetry. Charged formation energies have Kumagai and Oba's correction, with r²SCAN's static permittivity and its slope in the strain. Their dipoles take the band edge's own slope, in place of the program's estimated offset. A barrier is a plain difference of energies.", "known_error": "This kind missed its check against measurements. The main methods missed five measured migration volumes, all small, by 93% of their mean size on average. Only one was in a host with a gap, germanium, where r²SCAN has the right sign but over twice the size. No saddle's anisotropy was checked. A migration volume can depend on the supercell's size, mostly in oxides and Ge. In r²SCAN a larger supercell changed 13 of 77 migration volumes by over 10% and 0.5 Å³, with a median of 19% among those. Ten of them were among the 32 in oxides, and two among the five in Ge.", "definitions": "Strain and stress are positive in tension. The conventional cell's a lies along x and its b in the plane of x and y, and tensors are listed as xx, yy, zz, yz, xz and xy. The elastic dipole is minus the formation energy's slope in the strain, with the atoms' chemical potentials fixed. The relaxation volume is that energy's slope in the pressure, where 1 Å³ is 6.24 meV/GPa. It's the crystal's change of volume at a fixed number of sites. An atom's listed neighbours are only its nearest, and may leave out bonds that are over about a tenth longer. A charged defect's values depend on where its electrons go, and have the Fermi level tied to the valence band's top unless they name the conduction band. Where a strain splits either edge, dipoles and slopes take its mean. The barrier is the saddle's energy over the lowest form's, which needn't lie beside it, and leaves out the defect's formation. The migration dipole is the saddle's less the mean over the lowest form's orientations, and a positive migration volume means that pressure raises the barrier. Under biaxial strain the crystal is a film on the named plane with a free face, and under uniaxial stress a bar along the named direction with free sides, both by linear elasticity. Slopes are for the printed orientation under each equivalent plane or direction. The series takes at each sign the one that lowers the energy most, as if the defect could turn, and does so for the form and the saddle separately, so it gives the easiest copy of this hop, which needn't be enough for long-range travel. The barrier's slopes hold only while a strain splits the lowest form's orientations by less than kT.", "notes": ["Another form lay within 0.15 eV of the lowest, and could fall below it under strain.", "This charge needn't be the stable one at a given Fermi level."], "host_crystal": {"space_group": "Fm-3m", "a_b_c_Å": {"r²SCAN": [4.204, 4.204, 4.204], "HSE06": [4.202, 4.202, 4.202], "PBEsol": [4.215, 4.215, 4.215]}, "volume_per_atom_Å3": {"r²SCAN": 9.29, "HSE06": 9.27, "PBEsol": 9.36}, "bulk_modulus_GPa": {"r²SCAN": 167, "HSE06": 167, "PBEsol": 157}, "elastic_constants_in_r²SCAN_GPa": {"C11": 310, "C12": 95, "C44": 157}, "band_gap_eV": {"r²SCAN": 5.69, "HSE06": 6.55, "PBEsol": 4.62}, "gap_under_pressure_meV_per_GPa": {"r²SCAN": 61.2, "HSE06": 64.5, "PBEsol": 61.0}}, "lowest_form": {"charge": -1, "net_spin_μB": 0, "structure_in_r²SCAN": {"point_group_within_0.1_Å": "mm2", "in_words": "One N has 1 O at 1.46 Å and 4 Mg at 1.91 to 2.06 Å, and lies 0.57 Å from a site of O, which in the perfect crystal has 6 neighbours at a mean 2.10 Å. One O lies between the sites, with 1 N at 1.46 Å, 2 Mg at 1.83 Å and 2 Mg at 2.17 to 2.19 Å.", "nearest_atoms_Å": ["O -0.01 0.52 -0.52", "N 0.01 -0.52 0.52", "Mg 0.00 2.21 0.18", "Mg 0.00 -0.18 -2.20", "Mg 0.00 -0.12 2.38", "Mg 0.00 -2.38 0.12", "Mg 1.98 -0.13 0.13", "Mg -1.98 -0.13 0.13"]}, "Bader_charges_and_volumes_in_r²SCAN": "N -1.39 e and 11.9 Å³; O -1.17 e and 9.8 Å³; the perfect host's Mg +1.74 e and 4.4 Å³; the perfect host's O -1.74 e and 14.1 Å³", "elastic_dipole_eV": {"r²SCAN": [10.8, 22.7, 22.7, -0.3, 0.0, 0.0], "HSE06": [11.1, 22.4, 22.4, -0.3, 0.0, 0.0], "PBEsol": [10.2, 21.1, 21.1, 0.1, 0.0, 0.0]}, "relaxation_volume_Å3": {"r²SCAN": 18.0, "HSE06": 17.9, "PBEsol": 17.8}, "relaxation_volume_with_the_Fermi_level_at_the_conduction_band_Å3": {"r²SCAN": 8.2, "HSE06": 7.6, "PBEsol": 8.0}}, "saddle": {"charge": -1, "net_spin_μB": 0, "structure_in_r²SCAN": {"point_group_within_0.1_Å": "mmm", "in_words": "One N lies between the sites, with 2 Mg at 1.85 Å and 2 O at 1.90 Å. The host's other largest moves are O by 0.42 Å, O by 0.42 Å, Mg by 0.37 Å and Mg by 0.37 Å.", "nearest_atoms_Å": ["N 0.00 0.00 0.00", "Mg 0.00 -1.31 1.31", "Mg 0.00 1.31 -1.31", "O 0.00 1.35 1.34", "O 0.00 -1.35 -1.34"]}, "Bader_charges_and_volumes_in_r²SCAN": "N -1.29 e and 11.3 Å³", "elastic_dipole_eV": {"r²SCAN": [11.2, 24.7, 24.7, -4.8, 0.0, 0.0], "HSE06": [11.5, 24.4, 24.4, -4.6, 0.0, 0.0], "PBEsol": [10.6, 23.0, 23.0, -4.9, 0.0, 0.0]}, "relaxation_volume_Å3": {"r²SCAN": 19.4, "HSE06": 19.3, "PBEsol": 19.2}, "relaxation_volume_with_the_Fermi_level_at_the_conduction_band_Å3": {"r²SCAN": 9.6, "HSE06": 9.0, "PBEsol": 9.4}}, "hop": {"largest_moves_between_its_ends": "N by (0.4, -1.7, -1.3) Å, O by (-0.6, 0.1, -0.5) Å and O by (0.0, -0.6, -0.6) Å", "barrier_eV": {"r²SCAN": 1.27, "HSE06": 1.44, "PBEsol": 1.22}, "migration_dipole_eV": {"r²SCAN": [-7.5, 6.0, 6.0, -4.8, 0.0, 0.0], "HSE06": [-7.2, 5.8, 5.8, -4.6, 0.0, 0.0], "PBEsol": [-6.9, 5.5, 5.5, -4.9, 0.0, 0.0]}, "migration_volume_Å3": {"r²SCAN": 1.4, "HSE06": 1.4, "PBEsol": 1.4}, "slopes_of_the_barrier": {"meV_per_%_of_biaxial_strain": {"(0 0 1), (0 1 0)": {"r²SCAN": 52, "HSE06": 51, "PBEsol": 48}, "(1 0 0)": {"r²SCAN": -166, "HSE06": -161, "PBEsol": -153}}, "meV_per_%_of_strain_under_uniaxial_stress": {"[1 1 0], [1 -1 0], [1 0 -1], [1 0 1]": {"r²SCAN": 25, "HSE06": 24, "PBEsol": 22}, "[0 1 1]": {"r²SCAN": -29, "HSE06": -29, "PBEsol": -20}, "[0 1 -1]": {"r²SCAN": -129, "HSE06": -125, "PBEsol": -123}}}, "classical_rates_with_an_assumed_prefactor_of_1e13_per_s": {"at_400_°C": {"log10_of_hops_per_s": {"r²SCAN": 3.5, "HSE06": 2.2, "PBEsol": 3.8}, "factor_at_1_GPa_of_pressure": {"r²SCAN": 0.86, "HSE06": 0.86, "PBEsol": 0.86}, "range_of_the_methods_in_decades": 1.6}}}, "agreement_of_the_methods": "Each of the defect's volumes and slopes has 3 methods. Of the 10 that aren't close to zero, they agree on every sign, and their range is a median 7% of the largest size.", "series_in_r²SCAN": {"hydrostatic_pressure": {"volume_change_%": [-1.5, 0.0, 1.5], "pressure_GPa": [2.58, 0.0, -2.42], "lowest_form": {"mean_distance_from_N_to_its_1_nearest_O_Å": [1.457, 1.463, 1.468]}, "saddle": {"mean_distance_from_N_to_its_2_nearest_Mg_Å": [1.845, 1.853, 1.862]}, "barrier_eV": [1.295, 1.272, 1.25]}, "biaxial_strain_on_(0 0 1)_unless_another_is_named": {"strain_%": [-2.0, -1.0, 0.0, 1.0, 2.0], "stress_GPa": [-7.88, -3.7, 0.0, 3.26, 6.12], "volume_change_per_unit_strain": 1.39, "lowest_form": {"plane": ["(0 0 1)", "(0 0 1)", null, "(1 0 0)", "(1 0 0)"], "mean_distance_from_N_to_its_1_nearest_O_Å": [1.46, 1.461, 1.463, 1.473, 1.483]}, "saddle": {"plane": ["(0 0 1)", "(0 0 1)", null, "(1 0 0)", "(1 0 0)"], "mean_distance_from_N_to_its_2_nearest_Mg_Å": [1.845, 1.85, 1.853, 1.868, 1.883]}, "barrier_eV": [1.26, 1.275, 1.272, 1.234, 1.196]}, "uniaxial_stress_along_[1 1 0]_unless_another_is_named": {"strain_%": [-1.0, 0.0, 1.0], "stress_GPa": [-3.4, 0.0, 3.19], "volume_change_per_unit_strain": 0.66, "lowest_form": {"direction": ["[1 1 0]", null, "[0 1 -1]"], "mean_distance_from_N_to_its_1_nearest_O_Å": [1.461, 1.463, 1.465]}, "saddle": {"direction": ["[1 1 0]", null, "[0 1 -1]"], "mean_distance_from_N_to_its_2_nearest_Mg_Å": [1.852, 1.853, 1.864]}, "barrier_eV": [1.28, 1.272, 1.207]}}, "run_times": ["r²SCAN relaxation and search for lower states of the perfect supercell, in the DFT code (160 atoms): 104 s on 8 vCPUs (AMD EPYC).", "r²SCAN relaxation and search for lower states, in the DFT code (161 atoms): 163 s on 8 vCPUs (AMD EPYC).", "r²SCAN relaxations and searches for lower states under strain of the perfect supercell, in the DFT code, 5 runs (160 atoms): 143 to 279 s each on 8 vCPUs (AMD EPYC).", "r²SCAN relaxations and searches for lower states under strain, in the DFT code (161 atoms): 1,234 s on 8 vCPUs (AMD EPYC).", "r²SCAN saddle search and search for lower states, in the DFT code (161 atoms): 633 s on 8 vCPUs (AMD EPYC).", "r²SCAN saddle searches and searches for lower states under strain, in the DFT code (161 atoms): 1,650 s on 8 vCPUs (Intel Xeon).", "HSE06 relaxation and search for lower states of the perfect supercell, in the DFT code (160 atoms): 27 s on one H100.", "HSE06 relaxation and search for lower states, in the DFT code (161 atoms): 29 s on one H200.", "HSE06 saddle search and search for lower states, in the DFT code (161 atoms): 28 s on one H200.", "PBEsol relaxation and search for lower states of the perfect supercell, in the DFT code (160 atoms): 60 s on 8 vCPUs (AMD EPYC).", "PBEsol relaxation and search for lower states, in the DFT code (161 atoms): 111 s on 8 vCPUs (AMD EPYC).", "PBEsol saddle search and search for lower states, in the DFT code (161 atoms): 117 s on 8 vCPUs (AMD EPYC)."]}